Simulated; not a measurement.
{"material": "amorphous SiO₂/largely crystalline HfO₂ with an oxide layer of 50% Ce and 50% Yb, at 3.6×10¹⁴ cations/cm²", "family": "thinner and thicker dipole layers between amorphous silica and largely crystalline hafnia", "design": {"dopant": "Ce", "codopant": "Yb", "share": 50, "cations": 4}, "added_cations_1e14_per_cm2": {"Ce": 1.81, "Yb": 1.81}, "method": "Learned potentials made this structure. NEP89 quenched the two films, and PET-MAD relaxed them, and then, with every mass set to 25 u, melted the middle of the stack at 5000 K, held it at 3200 K for 4.5 ps, cooled it to 1400 K in 9 ps and then to 100 K, and relaxed it. r²SCAN in VASP at 420 eV (PAW, Γ point, dipole correction) then relaxed it for up to 12 steps, towards 0.12 eV/Å. Atoms tagged 0 stayed where the potentials put them, and those tagged 2 moved as one body. A threshold shift is the vacuum step of a blank, which is the same stack with a layer of HfO₂, less this stack's. The learned potential is poor for open 4f shells, so it melted Lu in place of Yb, and only the DFT relaxation tells the two apart. There Yb is trivalent, with its 4f electrons held in the core, so their levels are left out of the gap. Our DFT code has no PAW file of Eu, Gd or Yb with 4f in the core, so VASP calculated these cells. The undoped ones are our DFT code's. The blank's layer has as many cations as this one. What HSE06 adds to the blank is taken from a blank with eight. No cell was tested for whether bonds still join the silica to the hafnia.", "check_against_measurements": "At this dose the method failed its check. With La, Al and Y, mean shifts from the blank were 0.165 V off, where predicting no shift gives 0.166, though the three came out in the measured order. From the stack with no layer, which wasn't the check's zero, they were 0.05 V off. The measured values were interpolated or scaled from other doses, and the other elements and quantities are unchecked at this one. No measured shift was compared for Ce. No measured shift was compared for Yb.", "limits": "There is no silicon channel, gate metal or fixed charge, and the layer was put at the interface by hand. The potentials have no explicit long-range electrostatics. PET-MAD's energies favour large dipoles more than r²SCAN's do, so it probably exaggerates differences between layers. The slab's free faces can set its gap. The melt's height is fixed by an assumed volume for each oxide, which the added thickness mostly repeats.", "note": "This is one small glass. Its step scatters from glass to glass by 0.6 to 1.2 V, depending on the layer, so only the mean of many is a prediction. A state's shares are of its weight inside VASP's PAW spheres, and another division would give other shares.", "zero_of_the_shifts": "The blank only adds HfO₂ to HfO₂, which should shift nothing, yet its vacuum step lies 0.21 ± 0.05 V from that of the stack with no layer, for an unknown cause. So the zero of these shifts is unsure by about that much, and those from the blank were mostly more negative than the measured ones.", "threshold_shift_of_all_cells_V": {"mean": -0.228, "standard_error": 0.074, "cells": 122, "mean_from_the_stack_with_no_layer": -0.015}, "left_out_of_the_mean_because": "the gap was under 0.2 eV", "r2SCAN": {"vacuum_step_hafnia_less_silica_eV": -3.472, "slab_gap_eV": 0.081, "highest_filled_state_shares": {"O": 0.92, "Si": 0.0, "Hf": 0.01, "Ce": 0.01, "Yb": 0.06}, "lowest_empty_state_shares": {"O": 0.01, "Si": 0.0, "Hf": 0.0, "Ce": 0.99, "Yb": 0.0}, "threshold_shift_V": 2.129, "largest_force_left_eV_per_angstrom": 0.29, "dopants": {"Ce": {"effective_coordination_number": 4.8, "oxygen_bond_angstrom": 2.233, "share_of_its_oxygens_on_Si": 0.58, "share_of_its_oxygens_on_Hf": 0.75}, "Yb": {"effective_coordination_number": 4.37, "oxygen_bond_angstrom": 2.117, "share_of_its_oxygens_on_Si": 0.67, "share_of_its_oxygens_on_Hf": 0.56}}, "Si_O_Si_bridges": 38, "oxygens_on_one_Si": 20, "O_O_bonds": 0}, "structure_from_the_learned_potentials": {"cell_angstrom": [10.5, 10.5, 28.0], "elements": "O O O O O Si Si O Si Si Si O Si Si O O O Si O Si Si O O Si Si Si O O O O O Si O O O O O O O O Si O O O Si O O O O O O O O Si O O O Si Si O Si Si Si O Si O Si O O O O O Hf O O O Hf O Hf O O O O O O O Hf O O O Hf Hf O O O O Hf O O O O O O Hf Hf O Hf O Hf O O Hf O O Hf Hf O O Hf O Hf O Hf O Hf O Hf O O Hf O Hf O O Hf O O O O O O O Hf Hf O O Ce Yb O Ce Yb O O O O", "tags": "10101100000011110010110100110001001100111010000101011100101101001011011021122222121211221221222121211111111222211122211221121112221212122121121111111111111", "positions_angstrom": [[9.849, 7.291, 10.539], [6.463, 9.793, 5.376], [8.963, 6.079, 12.681], [7.145, 3.904, 5.757], [1.252, 5.28, 15.267], [9.313, 0.774, 9.134], [5.062, 9.721, 6.214], [4.737, 3.018, 6.3], [2.286, 0.317, 6.294], [1.471, 7.931, 7.563], [6.609, 5.971, 8.649], [3.157, 4.156, 8.03], [3.269, 6.283, 11.352], [9.806, 5.857, 11.282], [1.264, 8.233, 9.128], [0.56, 5.074, 11.922], [5.326, 6.929, 8.275], [5.747, 4.28, 6.492], [5.455, 9.944, 12.27], [3.699, 2.698, 7.49], [0.241, 8.652, 10.326], [3.268, 0.518, 10.549], [3.79, 0.089, 5.658], [3.235, 10.052, 14.926], [8.681, 3.822, 6.325], [6.807, 9.943, 8.643], [9.809, 9.914, 9.835], [8.007, 9.467, 12.265], [4.597, 8.189, 6.104], [6.177, 4.528, 8.042], [0.676, 4.201, 8.669], [3.84, 1.947, 10.213], [8.748, 3.639, 7.945], [8.982, 10.395, 5.437], [3.684, 7.784, 11.051], [6.87, 5.894, 10.216], [1.889, 9.407, 7.005], [8.011, 6.479, 7.928], [9.754, 2.169, 9.86], [7.663, 0.761, 9.084], [2.177, 4.301, 9.333], [4.516, 2.015, 8.709], [3.593, 0.686, 13.829], [9.978, 0.842, 7.653], [9.97, 1.032, 6.037], [5.452, 10.163, 7.753], [8.366, 7.775, 5.614], [2.63, 3.062, 10.289], [2.732, 6.909, 7.31], [1.016, 9.058, 11.643], [0.962, 0.732, 5.43], [6.196, 3.823, 17.815], [4.997, 2.304, 11.376], [8.227, 9.642, 13.884], [9.45, 2.54, 5.678], [2.49, 1.681, 7.167], [6.622, 4.999, 12.867], [7.912, 9.303, 5.955], [6.576, 8.963, 11.624], [6.568, 9.064, 10.002], [9.066, 6.73, 6.669], [6.085, 5.83, 11.617], [4.341, 6.862, 6.965], [4.889, 5.607, 6.06], [5.359, 2.713, 16.854], [9.337, 5.275, 5.987], [9.73, 3.678, 9.223], [9.762, 9.708, 14.427], [0.046, 7.358, 6.999], [2.357, 5.686, 10.136], [9.154, 4.737, 10.284], [7.828, 9.237, 7.589], [9.517, 9.479, 21.084], [3.662, 7.02, 16.615], [7.014, 9.331, 18.05], [0.13, 0.729, 20.805], [6.849, 7.728, 22.175], [5.697, 2.479, 22.614], [4.258, 2.477, 21.095], [2.889, 9.47, 22.557], [1.476, 9.196, 18.087], [0.445, 5.979, 22.62], [6.916, 6.26, 18.153], [5.698, 5.982, 22.614], [9.386, 0.681, 16.726], [1.448, 2.741, 18.069], [6.849, 4.23, 22.18], [2.888, 5.974, 22.568], [4.578, 9.579, 15.734], [0.131, 4.227, 20.808], [9.514, 2.479, 21.087], [2.773, 4.163, 18.481], [2.852, 0.727, 20.609], [5.378, 4.227, 20.798], [2.889, 2.469, 22.573], [7.466, 0.553, 14.318], [9.516, 5.979, 21.083], [4.053, 5.949, 18.948], [0.446, 2.476, 22.624], [9.067, 5.836, 15.243], [9.001, 2.48, 19.029], [4.074, 3.99, 16.829], [9.45, 7.965, 16.946], [8.263, 2.144, 15.514], [2.682, 7.623, 18.371], [5.981, 6.015, 15.376], [0.15, 9.524, 16.162], [5.379, 7.725, 20.789], [4.26, 5.975, 21.094], [2.855, 7.715, 20.609], [8.136, 2.483, 22.552], [8.334, 0.651, 18.467], [6.351, 7.407, 12.192], [9.374, 5.916, 18.743], [1.597, 7.724, 22.194], [1.596, 4.224, 22.2], [8.105, 4.229, 20.595], [1.971, 0.008, 15.88], [7.47, 6.438, 14.098], [8.105, 0.733, 20.595], [6.846, 0.73, 22.178], [7.519, 8.37, 14.573], [10.464, 6.178, 16.627], [8.136, 9.48, 22.545], [2.603, 6.796, 14.787], [4.094, 9.46, 18.781], [8.092, 4.277, 18.424], [2.853, 4.217, 20.616], [0.446, 9.477, 22.621], [4.262, 9.475, 21.086], [8.802, 3.696, 16.73], [1.598, 0.725, 22.196], [2.82, 6.187, 12.952], [0.133, 7.73, 20.8], [5.272, 5.714, 17.12], [5.698, 9.479, 22.608], [8.137, 5.983, 22.547], [9.351, 9.501, 19.053], [8.107, 7.727, 20.592], [3.854, 2.542, 19.086], [6.671, 1.349, 17.505], [5.376, 0.729, 20.793], [8.218, 7.774, 18.488], [5.349, 10.19, 17.386], [4.6, 5.349, 11.292], [1.54, 5.95, 18.104], [5.508, 1.483, 13.162], [3.011, 9.503, 11.889], [6.153, 2.687, 15.393], [2.349, 0.898, 18.302], [10.279, 4.624, 13.767], [1.074, 7.704, 15.787], [4.299, 1.418, 16.942], [9.298, 2.818, 14.115], [2.842, 8.716, 14.082]]}, "structure_after_r2SCAN": {"cell_angstrom": [10.5, 10.5, 28.0], "elements": "O O O O O Si Si O Si Si Si O Si Si O O O Si O Si Si O O Si Si Si O O O O O Si O O O O O O O O Si O O O Si O O O O O O O O Si O O O Si Si O Si Si Si O Si O Si O O O O O Hf O O O Hf O Hf O O O O O O O Hf O O O Hf Hf O O O O Hf O O O O O O Hf Hf O Hf O Hf O O Hf O O Hf Hf O O Hf O Hf O Hf O Hf O Hf O O Hf O Hf O O Hf O O O O O O O Hf Hf O O Ce Yb O Ce Yb O O O O", "tags": "10101100000011110010110100110001001100111010000101011100101101001011011021122222121211221221222121211111111222211122211221121112221212122121121111111111111", "positions_angstrom": [[9.812, 7.284, 10.529], [6.463, 9.793, 5.376], [8.91, 6.092, 12.667], [7.145, 3.904, 5.757], [1.147, 5.36, 15.233], [9.308, 0.773, 9.126], [5.062, 9.721, 6.214], [4.737, 3.018, 6.3], [2.286, 0.317, 6.294], [1.471, 7.931, 7.563], [6.609, 5.971, 8.649], [3.157, 4.156, 8.03], [3.255, 6.293, 11.318], [9.766, 5.856, 11.27], [1.255, 8.233, 9.133], [0.516, 5.087, 11.951], [5.326, 6.929, 8.275], [5.747, 4.28, 6.492], [5.394, 9.906, 12.272], [3.699, 2.698, 7.49], [0.204, 8.639, 10.302], [3.282, 0.575, 10.604], [3.79, 0.089, 5.658], [3.087, 10.105, 14.833], [8.681, 3.822, 6.325], [6.807, 9.943, 8.643], [9.786, 9.907, 9.829], [7.94, 9.448, 12.224], [4.597, 8.189, 6.104], [6.177, 4.528, 8.042], [0.676, 4.201, 8.669], [3.83, 1.991, 10.191], [8.748, 3.639, 7.945], [8.982, 10.395, 5.437], [3.703, 7.788, 11.028], [6.868, 5.889, 10.218], [1.889, 9.407, 7.005], [8.011, 6.479, 7.928], [9.757, 2.162, 9.858], [7.653, 0.758, 9.116], [2.169, 4.321, 9.311], [4.516, 2.015, 8.709], [3.447, 0.73, 13.731], [9.978, 0.842, 7.653], [9.97, 1.032, 6.037], [5.452, 10.163, 7.753], [8.366, 7.775, 5.614], [2.626, 3.094, 10.292], [2.732, 6.909, 7.31], [0.97, 9.029, 11.639], [0.962, 0.732, 5.43], [6.028, 3.848, 17.681], [5.015, 2.365, 11.329], [8.131, 9.632, 13.831], [9.45, 2.54, 5.678], [2.49, 1.681, 7.167], [6.595, 4.971, 12.849], [7.912, 9.303, 5.955], [6.516, 8.925, 11.592], [6.525, 9.049, 9.987], [9.066, 6.73, 6.669], [6.057, 5.797, 11.591], [4.341, 6.862, 6.965], [4.889, 5.607, 6.06], [5.176, 2.775, 16.696], [9.337, 5.275, 5.987], [9.728, 3.667, 9.216], [9.676, 9.713, 14.352], [0.046, 7.358, 6.999], [2.322, 5.704, 10.126], [9.144, 4.715, 10.289], [7.828, 9.237, 7.589], [9.308, 9.523, 20.905], [3.559, 7.065, 16.501], [6.86, 9.362, 17.891], [-0.079, 0.773, 20.625], [6.64, 7.773, 21.996], [5.488, 2.523, 22.435], [4.049, 2.521, 20.916], [2.68, 9.514, 22.378], [1.337, 9.319, 18.045], [0.236, 6.023, 22.441], [6.757, 6.286, 18.044], [5.489, 6.026, 22.435], [9.27, 0.72, 16.619], [1.29, 2.795, 17.902], [6.641, 4.274, 22.001], [2.679, 6.018, 22.389], [4.449, 9.638, 15.616], [-0.078, 4.271, 20.628], [9.306, 2.523, 20.908], [2.592, 4.221, 18.315], [2.643, 0.771, 20.43], [5.169, 4.271, 20.619], [2.68, 2.514, 22.394], [7.355, 0.536, 14.261], [9.307, 6.023, 20.904], [3.874, 5.992, 18.801], [0.237, 2.52, 22.445], [8.968, 5.836, 15.216], [8.824, 2.52, 18.883], [3.908, 4.034, 16.67], [9.32, 8.024, 16.833], [8.119, 2.158, 15.418], [2.521, 7.685, 18.205], [5.896, 6.028, 15.302], [0.012, 9.562, 16.082], [5.17, 7.769, 20.61], [4.052, 6.019, 20.915], [2.646, 7.759, 20.429], [7.928, 2.527, 22.373], [8.182, 0.691, 18.314], [6.307, 7.379, 12.19], [9.206, 5.957, 18.587], [1.389, 7.768, 22.014], [1.387, 4.268, 22.021], [7.896, 4.273, 20.416], [1.841, 0.059, 15.811], [7.409, 6.437, 14.046], [7.896, 0.777, 20.416], [6.637, 0.774, 21.998], [7.44, 8.367, 14.55], [10.344, 6.251, 16.564], [7.928, 9.524, 22.366], [2.486, 6.85, 14.714], [3.939, 9.494, 18.625], [7.915, 4.324, 18.269], [2.644, 4.261, 20.437], [0.238, 9.521, 22.442], [4.053, 9.519, 20.907], [8.617, 3.681, 16.617], [1.389, 0.769, 22.016], [2.807, 6.213, 12.926], [-0.076, 7.774, 20.62], [5.13, 5.745, 17.001], [5.489, 9.523, 22.428], [7.928, 6.027, 22.368], [9.166, 9.537, 18.901], [7.899, 7.771, 20.413], [3.674, 2.602, 18.92], [6.537, 1.368, 17.357], [5.167, 0.773, 20.614], [8.042, 7.817, 18.324], [5.213, 10.241, 17.256], [4.567, 5.332, 11.271], [1.394, 6.006, 18.035], [5.424, 1.435, 13.075], [2.942, 9.494, 11.834], [5.995, 2.686, 15.254], [2.196, 0.941, 18.149], [10.194, 4.608, 13.757], [1.028, 7.776, 15.841], [4.15, 1.457, 16.826], [9.152, 2.806, 14.024], [2.678, 8.758, 14.021]]}, "run_times": ["melt and quench of 2 cells with the learned potential PET-MAD, 64 runs (155 atoms): 1,972 to 4,486 s each on 4 vCPUs (AMD EPYC, Intel Xeon).", "r²SCAN relaxation in VASP, 128 runs (155 atoms): 1,279 to 12,850 s each on 16 vCPUs (AMD EPYC, Intel Xeon).", "HSE06 single point in VASP, 4 runs (155 atoms): 1,274 to 2,523 s each on 16 vCPUs (AMD EPYC, Intel Xeon)."]}